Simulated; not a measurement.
{"formula": "MgGa6Sn", "space_group": "P4/mmm", "property": "Mössbauer parameters", "of": {"nucleus": "119Sn"}, "method": {"name": "r²SCAN", "program": "dft", "known_error": "In our tests its isomer shifts missed 27 measured ones by 0.12 mm/s on average, and its splittings were typically a quarter off, and too large for tin(II)."}, "notes": ["The parameters are for atoms at rest. Velocities are for the γ ray of 23.87 keV. The splitting has the sign of eQVzz, for the excited level's tabulated quadrupole moment Q of −132 mb (Stone, IAEA, INDC(NDS)-0833, 2021).", "The isomer shift is against CaSnO₃ or SnO₂, from the density at the nucleus by a straight line that is fitted to the measured shifts of 27 sites. How well it ranks similar crystals hasn't been tested.", "Spin–orbit coupling is left out, which can move the gradients at and beside Sn. In our tests it moved some heavy elements' by next to nothing, and Bi's in Bi₂Se₃ by over half.", "The remaining notes are on the crystal's structure and ground state.", "r²SCAN puts grey tin, the reference for Sn, about 0.1 eV per atom too far below white tin, the metal (against the real difference in Mehl et al., arXiv:2010.07168). So a metal's formation energy can be about 0.1 eV too high for each Sn atom, as our fit to measured intermetallics also finds, with a wide scatter. That changes its energy above the hull only where elemental Sn is a competing phase."], "structure": {"cell": {"a": 4.111, "c": 9.098}, "sites": [["Mg", "1a", 0, 0, 0], ["Ga", "1c", 0.5, 0.5, 0], ["Ga", "1d", 0.5, 0.5, 0.5], ["Ga", "4i", 0, 0.5, 0.2332], ["Sn", "1b", 0, 0, 0.5]], "relaxed_in": "r²SCAN", "starting_structure": "a calculated one from the Alexandria database"}, "values": {"sites": {"Sn": {"isomer_shift_mm_per_s": 2.71, "quadrupole_splitting_mm_per_s": -0.72, "Vzz_1e21_V_per_m2": 8.67, "asymmetry": 0, "Vzz_axis": "along c"}}}, "ground_state": {"method": "r²SCAN", "program": "dft", "energy_above_hull_meV_per_atom": 154, "magnetic_order": "none"}, "notes_on_the_results": {"notes": ["By Löwdin's projections, Sn's valence shell holds 1.45 s and 2.16 p electrons, of which the p orbital along the axis of Vzz holds 0.66 electrons, and the two across it 0.75 each on average. These counts move charge from anions to cations, so they compare only between sites with like neighbours, and to about 0.03 electron. In our tests an imbalance of under 0.2 electron followed the gradient poorly. In a few test crystals an s electron was worth about +3.6 mm/s of shift, and a p electron −0.4."]}, "run_times": {"this_property": ["r²SCAN single point with electric field gradients (8 atoms, 2,700 k-points): 15 s on 16 vCPUs (Intel Xeon).", "r²SCAN single point with electric field gradients (8 atoms, 1,210 k-points): 19 s on 4 vCPUs (AMD EPYC).", "r²SCAN single point (8 atoms, 576 k-points): 21 s on 4 vCPUs (Intel Xeon).", "Together these used 6.7 vCPU-minutes."]}}